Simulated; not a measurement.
{"formula": "Ag2CdSiSe2S2", "space_group": "C2", "property": "Seebeck coefficient against doping and temperature", "of": {"carriers": "holes"}, "method": {"name": "Boltzmann equation at a constant relaxation time, on r²SCAN's bands with spin–orbit coupling", "program": "The DFT code and BoltzTraP2 26.3.1", "known_error": "In our only tests with gaps over 1 eV in r²SCAN, on three oxides and TiCoSb, whose gaps reach 2.2 eV, it fell short of all 14 measured coefficients, typically by a third."}, "notes": ["BoltzTraP2 interpolated the bands from 326 k-points that symmetry leaves distinct, and misses further points near the edges by about 2 meV.", "Each mass is that of one parabolic band with as many holes and the same conductivity or Seebeck coefficient.", "The values without an axis are for grains of all orientations side by side. In so low a symmetry the axes are the conductivity's principal ones, which are found anew at each doping and temperature.", "While one sign of carrier conducts, the coefficient depends on how the relaxation time changes with energy, and not on its length. The second set of values has scattering in proportion to the density of states, which in doped crystals missed measurements by more, nearly always falling short, and sometimes had the wrong sign.", "The highest power factor is sought among the dopings of 10¹⁷ to 10²¹ per cm³ that give the coefficient the carriers' own sign, and leave the Fermi level within 0.5 eV of the gap.", "Doping only moves the Fermi level in the static crystal's bands, which is crude at 10²¹ per cm³. Phonon drag and polarons are left out, and whether the crystal can be so doped or so heated isn't calculated.", "The remaining notes are on the crystal's structure and ground state.", "r²SCAN puts Cu's and Ag's filled d levels too high, so such a compound's gap is typically 0.6 to 1.1 eV too narrow, and can close."], "caution": "Some of these results are doubtful; see the notes after them.", "structure": {"cell": {"a": 13.061, "b": 5.675, "c": 5.685, "beta": 115.06}, "sites": [["Ag", "4c", 0.2498, 0, 0.2875], ["Cd", "2a", 0, 0.5184, 0], ["Si", "2b", 0, 0.0255, 0.5], ["Se", "4c", 0.1207, 0.7959, 0.8344], ["S", "4c", 0.1065, 0.2337, 0.3819]], "relaxed_in": "r²SCAN", "starting_structure": "a calculated one from the Open Quantum Materials Database"}, "values": {"net_doping_per_cm3": [1e+18, 1e+19, 1e+20, 1e+21], "seebeck_coefficient_microvolt_per_K": {"300 K": [574, 377, 187, 60], "600 K": [666, 468, 274, 116], "900 K": [678, 528, 332, 155]}, "seebeck_coefficient_with_scattering_by_density_of_states_microvolt_per_K": {"300 K": [514, 319, 146, -5], "600 K": [603, 405, 211, 37], "900 K": [-117, 441, 260, 79]}, "seebeck_coefficient_by_axis_microvolt_per_K": {"best conducting": {"300 K": [573, 376, 186, 51], "600 K": [658, 460, 266, 103], "900 K": [677, 516, 320, 141]}, "second": {"300 K": [576, 378, 187, 54], "600 K": [661, 463, 268, 107], "900 K": [680, 519, 324, 146]}, "third": {"300 K": [573, 377, 206, 138], "600 K": [763, 566, 375, 197], "900 K": [678, 619, 422, 223]}}, "conductivity_over_relaxation_time_1e18_per_ohm_m_s": {"300 K": [0.027, 0.27, 2.6, 20], "600 K": [0.023, 0.23, 2.2, 18], "900 K": [0.019, 0.18, 1.8, 15]}, "conductivity_over_relaxation_time_by_axis_1e18_per_ohm_m_s": {"best conducting": {"300 K": [0.04, 0.4, 3.9, 28], "600 K": [0.033, 0.33, 3.2, 24], "900 K": [0.026, 0.25, 2.5, 20]}, "second": {"300 K": [0.037, 0.37, 3.6, 26], "600 K": [0.031, 0.31, 3.0, 23], "900 K": [0.025, 0.24, 2.3, 19]}, "third": {"300 K": [0.0034, 0.033, 0.31, 5.6], "600 K": [0.0043, 0.043, 0.44, 6.3], "900 K": [0.006, 0.055, 0.56, 6.5]}}, "undoped_seebeck_coefficient_microvolt_per_K": {"600 K": -654, "900 K": -454}, "undoped_seebeck_coefficient_with_scattering_by_density_of_states_microvolt_per_K": {"600 K": -894, "900 K": -588}, "undoped_seebeck_coefficient_by_axis_microvolt_per_K": {"best conducting": {"600 K": -563, "900 K": -406}, "second": {"600 K": -579, "900 K": -414}, "third": {"600 K": -887, "900 K": -574}}, "undoped_conductivity_over_relaxation_time_1e18_per_ohm_m_s": {"600 K": 0.00016, "900 K": 0.0097}, "undoped_conductivity_over_relaxation_time_by_axis_1e18_per_ohm_m_s": {"best conducting": {"600 K": 0.00018, "900 K": 0.011}, "second": {"600 K": 0.00017, "900 K": 0.011}, "third": {"600 K": 0.00012, "900 K": 0.0079}}, "undoped_carriers_of_each_sign_per_cm3": {"600 K": 970000000000000.0, "900 K": 6.6e+16}, "fermi_level_below_the_valence_band_top_eV": {"300 K": [-0.11, -0.04, 0.03, 0.17], "600 K": [-0.27, -0.15, -0.03, 0.14], "900 K": [-0.47, -0.29, -0.11, 0.11]}, "conductivity_mass_in_electron_masses": {"300 K": [1.1, 1.1, 1.1, 1.4], "600 K": [1.2, 1.2, 1.3, 1.6], "900 K": [1.5, 1.5, 1.6, 1.9]}, "seebeck_mass_in_electron_masses": {"300 K": [1.9, 1.9, 1.9, 2.1], "600 K": [1.9, 1.9, 1.9, 2.2], "900 K": [2.0, 2.0, 2.0, 2.1]}, "highest_power_factor_over_relaxation_time_1e10_W_per_m_K2_s": {"300 K": 9.4, "600 K": 24, "900 K": 36}, "doping_at_that_power_factor_per_cm3": {"300 K": 1e+20, "600 K": 7e+20, "900 K": 9e+20}, "seebeck_coefficient_at_that_power_factor_microvolt_per_K": {"300 K": 158, "600 K": 132, "900 K": 163}, "gap_of_these_bands_eV": 1.08}, "ground_state": {"method": "r²SCAN", "program": "dft", "energy_above_hull_meV_per_atom": 33, "magnetic_order": "none"}, "notes_on_the_results": {"notes": ["The undoped crystal's own electrons and holes change the coefficient by 10 μV/K or more up to 10¹⁸ per cm³ at 900 K, and the second set's often at heavier doping and lower temperature too. Those values hang on the gap, and on giving electrons and holes the same relaxation time. r²SCAN usually makes a gap too narrow. HSE06 gives these bands a gap of 1.70 eV.", "The bands have a gap of 1.08 eV, against a gap of 1.10 eV without spin–orbit coupling.", "Within 0.3 eV of their top, the valence bands have maxima at a point near k = (0, 0.44, 0.5) (2 valleys, in one spin–orbit branch), at Γ (one valley, 0.14 eV lower), at Γ (one valley, 0.19 eV lower), at a point near k = (0.44, 0, 0.4) (2 valleys, in one spin–orbit branch, 0.25 eV lower) and further off at other points. Here k is in the reciprocal axes of the conventional cell. Valleys with a barrier of under 15 meV between them count as one. Where the coupling parts the spins, a valley that is named for a point may lie beside it.", "The undoped values hang on the gap, and the coefficient above all on the assumption that electrons and holes have the same relaxation time. At 600 and 900 K they hold only for a perfect crystal, since a real one's defects can outnumber so few carriers. At 600 K the coefficient can be tens of μV/K off, since the sums count no state over 18 kT from the Fermi level. At 300 K the gap is too wide for the sums to give them."]}, "run_times": {"this_property": ["r²SCAN+SOC single point with band energies, 4 runs (8 atoms, 48 k-points): from 12 s (bands at 5 k-points) to 38 s (bands at 127 k-points) on 16 vCPUs (AMD EPYC), summing to 1.8 min.", "BoltzTraP2, band interpolation and Boltzmann transport (8 atoms, 10 bands, 326 irreducible k-points): 23 s on 4 vCPUs (AMD EPYC).", "BoltzTraP2, band interpolation and search for valleys (8 atoms, 10 bands, 326 irreducible k-points): 18 s on 4 vCPUs (AMD EPYC).", "Together these used 31 vCPU-minutes."]}}